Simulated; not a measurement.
{"formula": "Cu2InAlSe2S2", "space_group": "P1", "property": "large polarons", "method": {"name": "r²SCAN, by Fröhlich's model and Feynman's solution of it, from the band masses, the Born charges and the vibrations at Γ", "program": "dft", "known_error": "In our tests on six simple semiconductors and halides, the electrons' coupling lay within 20% of the value that follows from measurements in five (listed by Devreese, arXiv:cond-mat/0004497) and was half of it in CuCl (whose measured phonon we took from memory), and holes, edges of d or f bands and compounds of Pb, Bi or Po weren't tested."}, "notes": ["Spin–orbit coupling is left out. Where an edge is made of the levels of In or Se, other than s levels, it can change that carrier's mass severalfold, and the other values change with the mass.", "Masses are in electron masses, at the polar phonons' energy from each band edge, and α is the Fröhlich coupling. The model leaves out short-range forces, which can trap a carrier whatever its α.", "The remaining notes are on the crystal's structure and ground state.", "r²SCAN puts Cu's and Ag's filled d levels too high, so such a compound's gap is typically 0.6 to 1.1 eV too narrow, and can close."], "caution": "Some of these results are doubtful; see the notes after them.", "structure": {"cell": {"a": 5.549, "b": 5.551, "c": 6.771, "alpha": 114.16, "beta": 113.85, "gamma": 89.99}, "sites": [["Cu", "1a", 0, 0, 0], ["Cu", "1a", 0.2832, 0.7797, 0.4997], ["In", "1a", 0.7431, 0.2795, 0.4994], ["Al", "1a", 0.5016, 0.5426, 0.9993], ["Se", "1a", 0.1521, 0.1461, 0.7635], ["Se", "1a", 0.8877, 0.4157, 0.2354], ["S", "1a", 0.3633, 0.8808, 0.2343], ["S", "1a", 0.6178, 0.6704, 0.7644]], "relaxed_in": "r²SCAN", "starting_structure": "a calculated one from the Open Quantum Materials Database"}, "values": {"electron_frohlich_coupling": 0.264, "electron_polaron_binding_meV": 8.9, "electron_polaron_mass_m_e": 0.17, "hole_frohlich_coupling": 0.678, "hole_polaron_binding_meV": 23, "hole_polaron_mass_m_e": 0.92, "mean_longitudinal_polar_phonon_meV": 33}, "ground_state": {"method": "r²SCAN", "program": "dft", "energy_above_hull_meV_per_atom": 42, "magnetic_order": "none"}, "notes_on_the_results": {"notes": ["ε∞ is 7.66 and ε₀ is 10.2, and 1/ε∞ − 1/ε₀, as a mean over directions, is 0.0322. The longitudinal polar modes that screen most lie between 18 and 54 meV.", "Electrons, at Γ: the conductivity mass is 0.16, and α uses ⟨√m⟩² = 0.16. Summed over the polar modes, α is 0.26, and with a mean phonon of 33 meV the length √(ħ/2mω) is 27.0 Å. The polaron is bound by 8.9 meV, and its mass is 0.17.", "Holes, at Γ: the conductivity mass is 0.77, and α uses ⟨√m⟩² = 1.0. Summed over the polar modes, α is 0.68, and with a mean phonon of 34 meV the length √(ħ/2mω) is 10.5 Å. The polaron is bound by 23.0 meV, and its mass is 0.92. With the band's anisotropy, the coupling adds to the polaron's mass, to first order, as α = 1.00 would in a round band. By direction and band, the masses run from about 0.20 to 5.8 or more, so one mass stands for them only roughly.", "Each band within 0.12 eV of an edge is calculated out to 0.4 Å⁻¹ from it, and interpolated smoothly between the calculated directions. The conductivity mass is from the carriers' mean squared speed in those bands, by Boltzmann's weights. Their kT is set to two fifths of the phonons' energy, so that a parabolic band's current would be carried at that energy.", "For the coupling and the range of masses, a band is taken as a parabola in each direction, which understates α and the polaron's mass where it flattens further out. Where it doesn't reach the phonons' energy, the parabola is fitted where it comes nearest to that, and is rough. In the coupling, a split-off band counts by its Boltzmann factor at 300 K, or is left out if it's over 0.04 eV away and flat in some direction. A polaron's mass is the conductivity mass times the factor that Feynman's whole solution gives for the ellipsoid that best fits its band.", "With so narrow a calculated gap, ε∞ and a light band's mass can be far off, and the polarons' values with them."]}, "run_times": {"this_property": ["r²SCAN DFPT Γ-point phonons, permittivity and Born charges with their ground state (8 atoms, 150 k-points, 800-point k-mesh for the density and further k-points of its own for the field's response): 4.8 min on 16 vCPUs (AMD EPYC).", "r²SCAN single point with band energies (8 atoms, 150 k-points, bands at 189 k-points): 17 s on 16 vCPUs (AMD EPYC).", "Together these used 82 vCPU-minutes."]}}